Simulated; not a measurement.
{"material": "amorphous SiO₂/largely crystalline HfO₂ with an oxide layer of 75% B and 25% Ce", "family": "dipole layers between amorphous silica and largely crystalline hafnia", "design": {"dopant": "B", "codopant": "Ce", "share": 25}, "added_cations_1e14_per_cm2": {"B": 5.44, "Ce": 1.81}, "method": "Learned potentials made this structure. NEP89 quenched the two films, and PET-MAD relaxed them, and then, with every mass set to 25 u, melted the middle of the stack at 5000 K, held it at 3200 K for 4.5 ps, cooled it to 1400 K in 9 ps and then to 100 K, and relaxed it. r²SCAN at 500 eV (PAW, Γ point, dipole correction) then relaxed it for up to 12 steps, towards 0.12 eV/Å. Atoms tagged 0 stayed where the potentials put them, and those tagged 2 moved as one body. The undoped stacks' and crystalline oxides' values were calculated beforehand in the DFT code, with the same PAW files. A threshold shift is the vacuum step of a blank, which is the same stack with a layer of HfO₂, less this stack's.", "check_against_measurements": "This method missed its check: for six elements, differences between mean shifts were 0.32 V off, where 0.25 was allowed and predicting no change gives 0.44. That supports a large change's direction, and not its size. The other quantities are unchecked. No measured shift was compared for B. No measured shift was compared for Ce.", "limits": "There is no silicon channel, gate metal or fixed charge, and the layer was put at the interface by hand. The potentials have no explicit long-range electrostatics. PET-MAD's energies favour large dipoles more than r²SCAN's do, so it probably exaggerates differences between layers. The slab's free faces can set its gap. The melt's height is fixed by an assumed volume for each oxide, which the added thickness mostly repeats.", "note": "This is one small glass. Its step scatters from glass to glass by 0.6 to 1.2 V, depending on the layer, so only the mean of many is a prediction. A state's shares are as the DFT code divides it among the atoms, and another division would give other shares.", "zero_of_the_shifts": "The blank only adds HfO₂ to HfO₂, which should shift nothing, yet its vacuum step lies 0.26 ± 0.05 V from that of the stack with no layer, for an unknown cause. So the zero of these shifts is unsure by about that much, and those from the blank were mostly more negative than the measured ones.", "threshold_shift_of_all_cells_V": {"mean": -0.508, "standard_error": 0.073, "cells": 122, "mean_from_the_stack_with_no_layer": -0.241}, "r2SCAN": {"vacuum_step_hafnia_less_silica_eV": -1.027, "slab_gap_eV": 1.571, "highest_filled_state_shares": {"O": 0.94, "Si": 0.01, "Hf": 0.04, "B": 0.0, "Ce": 0.0}, "lowest_empty_state_shares": {"O": 0.03, "Si": 0.0, "Hf": 0.0, "B": 0.0, "Ce": 0.97}, "threshold_shift_V": -0.869, "largest_force_left_eV_per_angstrom": 0.098, "dopants": {"B": {"effective_coordination_number": 3.11, "oxygen_bond_angstrom": 1.382, "share_of_its_oxygens_on_Si": 0.53, "share_of_its_oxygens_on_Hf": 0.35}, "Ce": {"effective_coordination_number": 4.23, "oxygen_bond_angstrom": 2.175, "share_of_its_oxygens_on_Si": 0.22, "share_of_its_oxygens_on_Hf": 0.67}}, "Si_O_Si_bridges": 40, "oxygens_on_one_Si": 16, "O_O_bonds": 0}, "structure_from_the_learned_potentials": {"cell_angstrom": [10.5, 10.5, 29.0], "elements": "O O O O Si Si O Si Si Si Si O O Si O O O O Si O O O Si O O O Si Si O Si Si Si Si O O O O Si O O O Si O Si O O O O Si O O O O O O Si Si O Si O O O O O Si O O O O Si O O Hf O O O O O O O O O O O O O O Hf O Hf O Hf O O Hf O O O O O Hf Hf O Hf O O O O O Hf O Hf Hf Hf O Hf O Hf O Hf O O O O O O Hf Hf Hf O Hf O O O Hf Hf Hf O O O O Hf Hf O O O O B Ce O O B O B Ce B O O O B O O O O B", "tags": "111001101011111101001001001001000101011101111011100000110100111010100101112111121122211222112212121121212222222112221212121211122212112121121112111111111111111111111", "positions_angstrom": [[0.134, 8.438, 13.596], [6.479, 6.052, 11.226], [1.208, 3.056, 10.47], [1.158, 9.436, 7.36], [10.282, 9.322, 8.167], [6.894, 6.338, 12.802], [2.706, 8.879, 12.512], [3.871, 9.848, 6.675], [10.053, 3.314, 13.755], [7.702, 5.45, 6.626], [3.498, 0.374, 9.435], [4.479, 7.6, 11.089], [2.988, 1.924, 11.59], [8.982, 8.397, 13.385], [2.925, 0.407, 18.088], [9.546, 3.568, 15.285], [6.388, 6.367, 6.427], [0.66, 10.389, 11.956], [8.786, 3.986, 9.019], [4.925, 8.612, 6.505], [10.182, 4.73, 9.389], [4.45, 1.598, 8.996], [5.206, 7.167, 7.188], [9.113, 1.102, 10.802], [5.641, 7.363, 8.753], [8.546, 9.056, 5.587], [6.818, 3.134, 17.339], [4.771, 2.083, 7.483], [7.656, 3.997, 5.892], [1.195, 4.582, 9.919], [1.164, 9.407, 5.749], [3.706, 4.853, 8.083], [9.131, 0.048, 5.99], [4.66, 5.152, 9.453], [3.899, 6.18, 7.147], [8.033, 3.403, 10.333], [9.299, 10.493, 7.619], [8.152, 2.234, 11.472], [5.154, 9.906, 12.838], [8.126, 8.892, 14.702], [9.624, 7.906, 7.706], [9.791, 10.176, 11.121], [1.687, 5.466, 11.188], [5.804, 0.925, 13.096], [4.14, 10.118, 10.646], [0.422, 7.996, 5.34], [2.021, 1.004, 9.692], [6.769, 4.992, 13.803], [5.317, 6.53, 10.14], [3.931, 3.467, 7.251], [6.352, 2.299, 7.351], [4.395, 0.877, 6.44], [0.125, 0.099, 5.283], [2.744, 9.601, 5.49], [8.808, 10.265, 17.5], [1.326, 9.477, 13.121], [9.46, 7.758, 6.07], [8.757, 9.331, 12.048], [7.792, 2.586, 6.697], [8.871, 6.288, 5.85], [6.271, 3.929, 15.929], [6.732, 1.546, 11.887], [1.694, 0.084, 14.3], [8.246, 1.367, 5.707], [4.166, 9.04, 11.815], [8.867, 2.793, 7.908], [1.261, 6.88, 16.493], [2.251, 5.004, 8.782], [7.91, 5.144, 8.232], [1.807, 4.994, 12.726], [3.472, 9.816, 8.262], [10.262, 9.405, 9.769], [8.207, 0.289, 15.678], [5.928, 7.76, 17.638], [1.464, 9.473, 23.714], [1.488, 9.261, 16.651], [7.878, 4.257, 17.988], [7.598, 1.858, 16.882], [1.077, 1.525, 16.062], [6.706, 5.975, 23.717], [3.001, 5.725, 20.015], [5.771, 6.019, 19.517], [1.778, 7.722, 21.897], [9.521, 9.478, 23.664], [9.518, 5.982, 23.672], [3.167, 9.51, 20.133], [9.81, 0.62, 14.7], [5.558, 0.725, 23.286], [4.308, 4.232, 21.704], [8.15, 5.978, 22.195], [4.581, 9.795, 15.9], [4.81, 7.926, 19.425], [4.308, 0.725, 21.699], [7.034, 4.227, 21.901], [9.29, 4.023, 19.574], [7.033, 0.726, 21.901], [5.572, 9.783, 19.371], [4.264, 5.985, 23.662], [8.538, 5.971, 19.976], [7.106, 6.125, 15.909], [5.562, 4.226, 23.289], [4.27, 0.724, 19.558], [7.032, 7.727, 21.904], [4.465, 4.342, 19.574], [1.781, 0.725, 21.897], [9.56, 0.726, 21.711], [9.52, 2.476, 23.666], [6.707, 9.477, 23.717], [1.779, 4.229, 21.892], [2.896, 9.474, 22.181], [4.265, 9.478, 23.654], [9.088, 0.607, 19.231], [2.915, 0.331, 16.068], [0.316, 0.724, 23.292], [9.56, 4.229, 21.712], [5.558, 7.726, 23.29], [0.897, 7.368, 19.157], [0.316, 4.225, 23.293], [8.417, 6.918, 12.952], [0.314, 7.724, 23.295], [5.632, 2.903, 18.433], [1.462, 5.971, 23.715], [8.235, 9.431, 20.117], [1.463, 2.478, 23.708], [10.133, 2.306, 18.528], [8.752, 7.482, 17.878], [1.82, 9.141, 18.67], [2.899, 5.976, 22.184], [8.148, 9.477, 22.193], [4.266, 2.477, 23.653], [1.995, 5.885, 18.096], [6.707, 2.476, 23.713], [2.588, 8.095, 14.97], [3.271, 7.707, 18.198], [8.15, 2.476, 22.192], [9.528, 7.928, 19.6], [2.897, 2.478, 22.179], [8.211, 2.393, 20.102], [3.456, 2.566, 20.048], [9.561, 7.723, 21.711], [0.754, 2.228, 13.779], [0.259, 3.21, 16.815], [7.268, 6.303, 18.02], [4.308, 7.725, 21.701], [0.322, 4.629, 13.195], [0.332, 4.703, 18.439], [2.989, 3.836, 13.062], [1.711, 8.042, 16.042], [5.735, 8.175, 15.425], [2.35, 6.236, 13.565], [8.831, 2.906, 12.779], [3.512, 2.614, 12.626], [5.875, 7.408, 13.443], [2.026, 2.002, 10.621], [3.815, 4.023, 15.636], [0.625, 1.137, 14.687], [3.844, 2.073, 16.024], [4.088, 6.297, 15.21], [4.593, 2.09, 13.28], [6.803, 5.023, 15.178], [0.163, 9.834, 19.487], [3.79, 4.85, 17.749], [6.649, 0.782, 14.44], [1.811, 4.322, 16.347], [3.016, 6.829, 14.572]]}, "structure_after_r2SCAN": {"cell_angstrom": [10.5, 10.5, 29.0], "elements": "O O O O Si Si O Si Si Si Si O O Si O O O O Si O O O Si O O O Si Si O Si Si Si Si O O O O Si O O O Si O Si O O O O Si O O O O O O Si Si O Si O O O O O Si O O O O Si O O Hf O O O O O O O O O O O O O O Hf O Hf O Hf O O Hf O O O O O Hf Hf O Hf O O O O O Hf O Hf Hf Hf O Hf O Hf O Hf O O O O O O Hf Hf Hf O Hf O O O Hf Hf Hf O O O O Hf Hf O O O O B Ce O O B O B Ce B O O O B O O O O B", "tags": "111001101011111101001001001001000101011101111011100000110100111010100101112111121122211222112212121121212222222112221212121211122212112121121112111111111111111111111", "positions_angstrom": [[0.198, 8.312, 13.505], [6.538, 5.972, 11.146], [1.215, 3.024, 10.421], [1.158, 9.436, 7.36], [10.282, 9.322, 8.167], [6.984, 6.22, 12.714], [2.707, 8.757, 12.406], [3.871, 9.848, 6.675], [10.107, 3.132, 13.702], [7.702, 5.45, 6.626], [3.516, 0.361, 9.437], [4.532, 7.536, 11.084], [3.013, 1.876, 11.522], [9.042, 8.256, 13.309], [3.055, 0.125, 17.965], [9.641, 3.383, 15.24], [6.388, 6.367, 6.427], [0.653, 10.343, 11.921], [8.786, 3.986, 9.019], [4.925, 8.612, 6.505], [10.18, 4.73, 9.394], [4.45, 1.598, 8.996], [5.206, 7.167, 7.188], [9.077, 1.016, 10.742], [5.641, 7.363, 8.753], [8.546, 9.056, 5.587], [6.958, 2.953, 17.182], [4.771, 2.083, 7.483], [7.656, 3.997, 5.892], [1.195, 4.563, 9.907], [1.164, 9.407, 5.749], [3.706, 4.853, 8.083], [9.131, 0.048, 5.99], [4.678, 5.126, 9.432], [3.899, 6.18, 7.147], [8.058, 3.376, 10.337], [9.299, 10.493, 7.619], [8.14, 2.157, 11.423], [5.153, 9.838, 12.816], [8.179, 8.716, 14.622], [9.624, 7.906, 7.706], [9.781, 10.117, 11.094], [1.698, 5.417, 11.19], [5.837, 0.846, 13.035], [4.172, 10.078, 10.624], [0.422, 7.996, 5.34], [2.017, 0.957, 9.662], [6.866, 4.85, 13.678], [5.353, 6.488, 10.113], [3.931, 3.467, 7.251], [6.352, 2.299, 7.351], [4.395, 0.877, 6.44], [0.125, 0.099, 5.283], [2.744, 9.601, 5.49], [8.77, 10.006, 17.389], [1.348, 9.381, 13.014], [9.46, 7.758, 6.07], [8.775, 9.242, 12.021], [7.792, 2.586, 6.697], [8.871, 6.288, 5.85], [6.393, 3.726, 15.776], [6.692, 1.499, 11.789], [1.819, -0.079, 14.204], [8.246, 1.367, 5.707], [4.187, 8.978, 11.772], [8.867, 2.793, 7.908], [1.505, 6.66, 16.325], [2.251, 5.004, 8.782], [7.91, 5.144, 8.232], [1.815, 4.893, 12.71], [3.472, 9.816, 8.262], [10.275, 9.348, 9.762], [8.285, 0.106, 15.565], [6.066, 7.498, 17.571], [1.59, 9.181, 23.59], [1.666, 9.042, 16.495], [8.056, 4.03, 17.831], [7.73, 1.67, 16.752], [1.316, 1.376, 15.961], [6.832, 5.683, 23.593], [3.135, 5.466, 19.886], [5.902, 5.738, 19.419], [1.904, 7.43, 21.774], [9.647, 9.186, 23.541], [9.644, 5.69, 23.548], [3.265, 9.219, 20.008], [9.966, 0.441, 14.735], [5.684, 0.433, 23.162], [4.434, 3.94, 21.58], [8.276, 5.686, 22.071], [4.842, 9.662, 15.877], [4.918, 7.629, 19.342], [4.434, 0.433, 21.576], [7.16, 3.935, 21.778], [9.415, 3.742, 19.458], [7.159, 0.434, 21.777], [5.686, 9.485, 19.294], [4.39, 5.693, 23.539], [8.664, 5.695, 19.851], [7.218, 5.914, 15.815], [5.688, 3.934, 23.165], [4.376, 0.415, 19.458], [7.158, 7.435, 21.78], [4.599, 4.068, 19.449], [1.907, 0.433, 21.773], [9.686, 0.434, 21.587], [9.646, 2.184, 23.542], [6.833, 9.185, 23.593], [1.905, 3.937, 21.768], [3.022, 9.182, 22.057], [4.391, 9.186, 23.53], [9.166, 0.334, 19.09], [3.102, 0.106, 15.96], [0.442, 0.432, 23.168], [9.686, 3.937, 21.588], [5.684, 7.434, 23.166], [1.04, 7.107, 19.02], [0.442, 3.933, 23.169], [8.517, 6.778, 12.837], [0.44, 7.432, 23.172], [5.8, 2.759, 18.294], [1.588, 5.679, 23.592], [8.374, 9.143, 19.998], [1.589, 2.186, 23.585], [10.255, 2.031, 18.417], [8.901, 7.218, 17.761], [1.944, 8.875, 18.524], [3.025, 5.684, 22.06], [8.274, 9.185, 22.07], [4.392, 2.185, 23.53], [2.13, 5.629, 17.965], [6.833, 2.184, 23.589], [2.975, 7.896, 14.946], [3.42, 7.448, 18.058], [8.276, 2.184, 22.068], [9.673, 7.655, 19.486], [3.023, 2.186, 22.055], [8.32, 2.123, 19.972], [3.604, 2.278, 19.909], [9.687, 7.431, 21.587], [0.822, 2.058, 13.702], [0.379, 2.986, 16.737], [7.42, 6.049, 17.933], [4.434, 7.433, 21.578], [0.338, 4.464, 13.136], [0.476, 4.433, 18.344], [3.015, 3.75, 13.017], [1.971, 7.833, 15.922], [5.796, 7.923, 15.412], [2.334, 6.115, 13.588], [8.859, 2.725, 12.759], [3.533, 2.535, 12.572], [5.992, 7.295, 13.385], [2.028, 1.968, 10.57], [3.919, 3.729, 15.534], [0.774, 0.971, 14.634], [4.086, 1.814, 16.023], [4.274, 5.943, 15.015], [4.592, 1.996, 13.26], [6.899, 4.841, 15.052], [0.262, 9.572, 19.267], [3.923, 4.601, 17.62], [6.766, 0.717, 14.312], [1.927, 4.1, 16.24], [3.204, 6.585, 14.497]]}, "run_times": ["melt and quench of 2 cells with the learned potential PET-MAD, 64 runs (165 atoms): 2,127 to 4,550 s each on 4 vCPUs (AMD EPYC, Intel Xeon).", "r²SCAN relaxation, 126 runs (165 atoms): 375 to 9,217 s each on 16 vCPUs (AMD EPYC, Intel Xeon).", "HSE06 single point, 3 runs (165 atoms): 893 to 955 s each on 16 vCPUs (Intel Xeon).", "r²SCAN relaxation, with no result as it passed its time limit: 21,604 s on 16 vCPUs (Intel Xeon)."]}